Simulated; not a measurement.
{"subject": "a clean grain boundary", "material": "MgO (rock salt)", "boundary": "Σ29 (423)[11-2] symmetric tilt boundary", "method": "Plane-wave PAW DFT in our DFT code, at 0 K, without vibrations or spin–orbit coupling. The cell is a periodic bicrystal of 152 atoms, with two equivalent boundaries about 15 Å apart. r²SCAN relaxed its atoms (to 0.01 eV/Å, from a shaken start in place of the program's test for saddles) and its third vector, with the other two held at r²SCAN's bulk lattice. The boundary's energy is the bicrystal's excess over the perfect crystal, on the same k-points in the plane. The work of separation is the energy to part one boundary into two faces in 2 times its repeat, so it has no plastic work and no larger reconstruction. The faces are as the cut leaves them, and may keep part of the boundary. r²SCAN relaxed the faces on a coarser mesh, and their energy is on one as fine as the bicrystal's. The values in HSE06 and PBEsol are single points on r²SCAN's structures, scaled evenly to each method's own bulk volume. The bicrystal's mesh has 8 k-points (6 in HSE06), a Gaussian smearing of 0.01 eV is extrapolated to none, and the smooth cutoff's middle is 540 eV in r²SCAN, 510 eV in HSE06 and 510 eV in PBEsol. The search for lower electronic states was on for these energies.", "search": "Potentials only proposed the structures. 586 trials, many with annealing, varied the grains' slide and the boundary's number of atoms, in one coincidence cell alone, at the crystal's own composition. Most ran on the learned potential NEP89, and the learned potential PET-MAD ranked the best. The first two searches, which were independent, ended on the same energy. r²SCAN relaxed 4 candidates, and this is the lowest that ended soundly, or the simplest within 0.003 J/m² plus 0.7% of it. The cut is the weakest that the potential found among 150 flat and wavy ones.", "lab_check": "Too few measurements could be compared to pass or fail our energies of oxides' boundaries. The mean error of r²SCAN was 0.83 J/m² for 2 loosely measured polycrystals, MgO and Al₂O₃ (45% of their size). Two or three ordered boundaries stood for each.", "our_tests": "These are of samples from all our crystals. Of 62 boundaries searched again, about three times as long and from other seeds, 4 fell by 3 to 5% in energy and no other by over 1%. In 30, grains 1.7 times as thick changed the energy by 1.3% on average (at most 6.5%), and the excess volume by 0.03 Å (10% of its mean). Relaxing 13 again, with no symmetry and the program's own tolerances and test for saddles, left 12 within 0.5%, while one grain of the other transformed. On six, VASP's r²SCAN was within 3% of our DFT code's in the work of separation, and in the energy within 4%, or 0.003 J/m² for a twin of 0.02.", "doubts": ["Its work of separation is an upper bound, as a larger repeat or a further search may find a weaker cut."], "geometry": {"relation": "The upper grain is the lower one turned by 180° about the boundary's normal.", "disorientation_deg": 46.4, "lower_grain's_directions": {"x": "[11-2]", "y": "[-7 11 2]"}, "r²SCAN_lattice_constants_A": [4.204, 4.204, 4.204], "in_series": ["symmetric tilt about [11-2], at 149.6° (the tilt angle, which is 0° on (1-10))"]}, "boundary_energy_J_m2": {"r²SCAN": 2.413, "HSE06": 2.349, "PBEsol": 2.268}, "work_of_separation_J_m2": {"r²SCAN": 2.16, "HSE06": 1.92, "PBEsol": 2.02}, "agreement": "The methods agree on the sign of the boundary's energy, and span 6% of r²SCAN's value. The methods agree on the sign of the work of separation, and span 11% of r²SCAN's value.", "r²SCAN_plain_faces": {"about": "r²SCAN relaxed the perfect crystal's slab, 14 Å thick or more and in its smallest repeat, at the flat cut on this plane that the potential found weakest. Where the grains' planes differ, it's the mean of their two slabs. Those faces may be polar, and then lie far above the reconstructed ones that a real crystal would have. The work to those faces is the work of that cleaving less the boundary's energy.", "work_of_cleaving_the_perfect_crystal_J_m2": 6.43, "work_of_separation_to_those_faces_J_m2": 4.02}, "r²SCAN_form": {"about": "A bond joins unlike atoms within 2.63 Å, so any between like atoms go uncounted. An atom is disturbed if its nearest shells, of twelve or more atoms, lie, as a root mean square, over a tenth of the shortest bond from their places in either grain. A hole's radius is the distance from its middle to the nearest nucleus. Counts are for one boundary.", "excess_volume_A3_per_A2": 0.61, "repeat_in_coincidence_cells": 1, "repeat's_area_A2": 47.6, "the_boundary's_plane_is": "no mirror or glide plane", "disturbed_atoms_per_nm2": 67.3, "net_bonds_missing_per_nm2": 21.0, "bonds_cut_in_separation_per_nm2": 27.3, "shortest_distances_A": {"bicrystal": {"Mg–Mg": 2.62, "Mg–O": 1.94, "O–O": 2.6}, "bulk": {"Mg–Mg": 2.97, "Mg–O": 2.1, "O–O": 2.97}}, "roomiest_hole's_radius_A": {"bicrystal": 2.1, "bulk": 1.82}}, "r²SCAN_sites": {"about": "The 12 most disturbed of the boundary's unlike sites, and then the bulk's.", "columns": ["element", "height_over_the_boundary_A", "in_each_repeat", "bonds", "shortest_bond_A", "mean_bond_A", "voronoi_volume_A3", "bader_charge_e"], "rows": [["Mg", 0.05, 1, 5, 1.99, 2.11, 11.4, 1.74], ["O", 0.11, 1, 5, 2.03, 2.13, 11.6, -1.73], ["Mg", 0.3, 1, 5, 1.94, 2.02, 9.8, 1.72], ["O", 0.33, 1, 5, 1.94, 2.01, 9.7, -1.73], ["Mg", -0.96, 1, 5, 1.96, 2.04, 10.4, 1.72], ["O", -0.96, 1, 5, 1.96, 2.01, 10.1, -1.73], ["Mg", -1.18, 1, 5, 1.96, 2.03, 10.4, 1.73], ["O", -1.2, 1, 5, 1.98, 2.02, 10.3, -1.73], ["Mg", 1.14, 1, 4, 1.94, 2.0, 12.5, 1.73], ["Mg", 1.6, 1, 5, 1.95, 2.02, 9.8, 1.72], ["O", 1.03, 1, 4, 1.94, 2.02, 12.6, -1.72], ["O", 1.57, 1, 5, 1.96, 2.01, 9.7, -1.72], ["Mg", "bulk", null, 6, 2.1, 2.1, 9.3, 1.74], ["O", "bulk", null, 6, 2.1, 2.1, 9.3, -1.74]]}, "band_edges_eV": {"about": "The bicrystal's levels are of its sampled k-points alone, which can miss their extremes by tenths of an eV, and a level within about 0.05 eV of an edge can't be told from it. The grains' edges are the perfect crystal's, aligned by the potentials at the atoms in their middles, and where the grains differ, the edge nearer to midgap is taken, and their offset alone narrows the cell's gap. A level beyond its edge, or a gap wider than the crystal's, comes from that sampling or the thin grains, and means only that no level was found in the gap there.", "r²SCAN": {"gap": 3.99, "the_perfect_crystal's_gap": 5.69, "highest_filled_level_over_the_valence_edge": 0.35, "lowest_empty_level_over_the_conduction_edge": -1.34}, "HSE06": {"gap": 4.93, "the_perfect_crystal's_gap": 6.55, "highest_filled_level_over_the_valence_edge": 0.28, "lowest_empty_level_over_the_conduction_edge": -1.33}, "PBEsol": {"gap": 3.22, "the_perfect_crystal's_gap": 4.62, "highest_filled_level_over_the_valence_edge": 0.32, "lowest_empty_level_over_the_conduction_edge": -1.06}}, "r²SCAN_other_forms": [{"repeat_in_coincidence_cells": 1, "boundary_energy_J_m2": 2.699, "excess_volume_A3_per_A2": 0.44}, {"repeat_in_coincidence_cells": 1, "boundary_energy_J_m2": 2.793, "excess_volume_A3_per_A2": 0.53}], "r²SCAN_structure": {"about": "The relaxed bicrystal, in Cartesian Å. One boundary lies at z = 15.44, and the other at about 1.", "cell": [[5.149, 0.0, 0.0], [1.716, 9.242, 0.0], [-1.566, -2.379, 30.879]], "atoms": ["Mg 1.50 5.41 0.28", "O 0.69 0.80 0.39", "O 5.80 3.87 1.10", "Mg 6.64 8.50 1.12", "O 3.27 2.87 1.31", "Mg 4.11 7.58 1.37", "O 3.44 -0.16 2.38", "Mg 4.33 4.44 2.38", "Mg 1.75 3.23 2.60", "O 2.58 7.82 2.62", "O 5.01 6.25 2.81", "Mg 4.10 1.62 2.84", "O 2.62 4.77 3.44", "Mg 1.77 0.12 3.48", "Mg 6.01 7.94 3.75", "O 5.15 3.29 3.75", "Mg 3.38 6.55 4.06", "O 2.52 1.93 4.08", "Mg 0.88 5.14 4.50", "O 0.02 0.52 4.52", "Mg 3.43 3.67 4.96", "O 4.29 8.27 4.98", "O 1.70 6.85 5.29", "Mg 0.84 2.23 5.30", "O 4.31 5.42 5.69", "Mg 3.45 0.79 5.70", "O 1.71 3.98 6.09", "Mg 2.57 8.60 6.10", "O 4.28 2.55 6.48", "Mg 5.14 7.16 6.48", "Mg 2.58 5.74 6.86", "O 1.72 1.12 6.87", "Mg 5.15 4.31 7.26", "O 4.30 -0.32 7.26", "Mg 2.57 2.87 7.66", "O 3.43 7.48 7.66", "O 0.86 6.06 8.04", "Mg 0.00 1.44 8.04", "O 3.43 4.62 8.43", "Mg 2.57 0.00 8.43", "Mg 1.71 7.80 8.82", "O 0.86 3.19 8.82", "O 3.44 1.76 9.21", "Mg 4.30 6.37 9.21", "O 0.85 0.32 9.60", "Mg 1.71 4.94 9.61", "O 5.14 8.12 10.00", "Mg 4.29 3.50 10.00", "Mg 1.73 2.08 10.38", "O 2.59 6.69 10.39", "Mg 4.29 0.64 10.76", "O 5.16 5.26 10.77", "Mg 1.70 -0.79 11.16", "O 2.56 3.82 11.18", "Mg 6.02 7.01 11.57", "O 5.16 2.39 11.57", "O 2.57 0.97 11.88", "Mg 3.44 5.57 11.90", "O -0.02 -0.52 12.34", "Mg 0.83 4.10 12.36", "O 4.35 7.31 12.78", "Mg 3.48 2.70 12.81", "O 1.72 5.95 13.12", "Mg 0.86 1.30 13.12", "Mg 3.38 -0.12 13.38", "O 4.25 4.48 13.42", "Mg 2.77 7.62 14.02", "O 1.86 2.99 14.05", "O 4.29 1.42 14.24", "Mg 5.12 6.01 14.26", "O 1.71 0.16 14.48", "Mg 2.54 4.81 14.48", "Mg 2.76 1.66 15.49", "O 3.60 6.37 15.55", "Mg 0.23 0.75 15.74", "O 1.06 5.37 15.76", "O -0.69 -0.80 16.47", "Mg 0.21 3.84 16.58", "O 1.78 0.76 17.01", "Mg 2.61 5.38 17.04", "Mg 5.26 6.75 17.04", "O 4.39 2.15 17.05", "Mg 0.91 -0.98 17.69", "O 1.80 3.62 17.72", "Mg 3.50 0.36 17.95", "O 4.37 4.99 17.99", "Mg 0.98 1.86 18.43", "O 1.81 6.49 18.43", "O 2.63 -1.40 18.72", "Mg 3.49 3.22 18.74", "O 0.05 0.10 19.21", "Mg 0.93 4.71 19.23", "Mg 3.52 6.14 19.59", "O 2.67 1.51 19.60", "Mg 0.92 7.58 19.95", "O 0.07 2.95 19.96", "Mg 1.79 -0.23 20.36", "O 2.66 4.39 20.37", "Mg 4.36 1.20 20.74", "O 5.22 5.82 20.75", "O 2.65 7.26 21.14", "Mg 1.80 2.64 21.14", "O 3.50 -0.56 21.52", "Mg 4.36 4.06 21.53", "O 0.93 0.88 21.92", "Mg 1.80 5.51 21.92", "Mg 4.37 6.94 22.31", "O 3.51 2.31 22.32", "Mg 0.07 -0.87 22.70", "O 0.93 3.75 22.70", "Mg 2.65 0.56 23.09", "O 3.51 5.19 23.09", "Mg 0.08 2.00 23.48", "O 0.93 6.62 23.48", "O 1.79 -1.19 23.87", "Mg 2.65 3.43 23.87", "O -0.78 0.24 24.26", "Mg 0.07 4.87 24.26", "O 1.79 1.68 24.65", "Mg 2.65 6.30 24.65", "O 4.37 3.11 25.05", "Mg 3.51 -1.51 25.05", "O 1.79 4.55 25.43", "Mg 0.93 -0.08 25.43", "Mg 3.50 1.36 25.82", "O 4.37 5.98 25.82", "Mg 0.94 2.80 26.21", "O 0.08 -1.82 26.22", "Mg 3.50 4.23 26.60", "O 2.64 -0.40 26.60", "O 0.07 1.04 27.00", "Mg 0.94 5.66 27.00", "O 2.64 2.47 27.37", "Mg 3.51 7.09 27.38", "O 0.08 3.91 27.79", "Mg -0.77 -0.71 27.79", "O 2.63 5.35 28.15", "Mg 1.77 0.72 28.15", "Mg 4.37 2.15 28.51", "O 5.24 6.77 28.54", "Mg 1.80 3.64 29.00", "O 0.95 -0.98 29.02", "O 3.49 0.38 29.31", "Mg 4.32 5.01 29.32", "O 0.93 1.87 29.75", "Mg 1.80 6.50 29.79", "O 3.50 3.24 30.02", "Mg 2.67 -1.40 30.05", "O 0.91 4.71 30.69", "Mg 0.04 0.11 30.70", "Mg 2.68 1.48 30.70", "O 3.52 6.10 30.74"]}, "run_times": ["search for the boundary's low forms, on the learned potential NEP89 (in LAMMPS) and the learned potential PET-MAD, 2 runs: 526 to 702 s each on 16 vCPUs (AMD EPYC).", "r²SCAN relaxation of the bulk, in our DFT code (2 atoms): 5 s on 16 vCPUs (AMD EPYC).", "r²SCAN relaxation of one form of the boundary, with single points of it and of the perfect crystal, in our DFT code, 4 runs (152 to 158 atoms): 175 to 578 s each on 16 vCPUs (AMD EPYC, Intel Xeon).", "r²SCAN single points of the bicrystal and the perfect crystal, in our DFT code (152 atoms): 280 s on 16 vCPUs (Intel Xeon).", "search for the weakest cut, on the learned potential PET-MAD, 2 runs (152 to 304 atoms): 115 to 270 s each on 16 vCPUs (AMD EPYC).", "r²SCAN relaxation and single point of the cleaved cell, in our DFT code, 2 runs (152 atoms): 119 to 190 s each on 32 vCPUs (AMD EPYC).", "r²SCAN relaxation and single point of the cleaved cell, in our DFT code, 2 runs (72 to 304 atoms): 11 to 29 s each on one H100.", "HSE06 relaxation of the bulk, in our DFT code (2 atoms): 25 s on 16 vCPUs (AMD EPYC).", "HSE06 single points of the bicrystal and the perfect crystal, in our DFT code (152 atoms): 67 s on one H100.", "HSE06 single point of the cleaved cell, in our DFT code (304 atoms): 131 s on one H100.", "PBEsol relaxation of the bulk, in our DFT code (2 atoms): 5 s on 16 vCPUs (AMD EPYC).", "PBEsol single points of the bicrystal and the perfect crystal, in our DFT code (152 atoms): 18 s on one H100.", "PBEsol single point of the cleaved cell, in our DFT code (304 atoms): 16 s on one H100.", "r²SCAN single points of the bicrystal and the perfect crystal, in our DFT code, 2 runs (156 to 158 atoms): 13 to 16 s each on one H100.", "search for the perfect crystal's weakest flat cut, on the learned potential PET-MAD (72 atoms): 47 s on 8 vCPUs (AMD EPYC)."]}